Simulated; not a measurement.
{"formula": "BeO", "space_group": "P6_3mc", "property": "the electronic and static permittivities, Born charges and optical vibrations at Γ", "method": {"name": "the dielectric response, starting from the crystal as relaxed in PBE", "program": "our DFT code", "run_in": "PBE", "as_run": ["Our DFT code calculated the response to a field and the vibrations at Γ by perturbation theory in PBE, for the relaxed crystal."], "by_quantity": ["birefringence: PBE, of the electrons alone, at long wavelengths; in size", "refractive index: PBE, of the electrons alone, at long wavelengths"], "in_general": "Perturbation theory gives the electronic permittivity and, except in most magnets, the Born charges. Where it can't take the ground state's functional, another stands in. Harmonic vibrations give the ions' part. Against measurements, r²SCAN's electronic permittivity was typically 5% off (HSE06's 2%), at worst 31% high or 66% low, and the top frequency 3%. Across 120 crystals, r²SCAN's static permittivity was typically 4% off below 20, and 21% above. Our DFT code gives the electrons' response and force constants. A repeat uses VASP. Our own scripts take slopes where runs give only forces or Berry phases, impose symmetry and sum rules, find the modes, and apply Gonze and Lee's formulas."}, "notes": ["Our DFT code calculated the response to a field and the vibrations at Γ by perturbation theory in PBE, for the relaxed crystal."], "values": {"electronic_permittivity": 3.1, "static_permittivity": 7.3, "refractive_index": 1.761, "birefringence": 0.018, "lowest_optical_vibration_at_Γ_in_cm⁻¹": 327, "highest_vibration_at_Γ_without_the_longitudinal_shift_in_cm⁻¹": 860, "highest_vibration_at_Γ_with_the_longitudinal_shift_in_cm⁻¹": 1066}, "structure": {"cell": {"a": 2.712, "c": 4.404}, "sites": [["Be", "2b", "1/3", "2/3", 0], ["O", "2b", "1/3", "2/3", 0.3778]], "relaxed_in": "PBE", "starting_structure": "a measured one from the Crystallography Open Database"}, "notes_on_the_results": {"notes": ["Electronic permittivity ε∞, with the ions held: 3.08 in the plane of a and b and 3.14 along c, with a mean of 3.10. Well below the gap and above the vibrations, the mean gives a refractive index of 1.761, and the birefringence is 0.018, with the higher index for a field along c.", "Born charges in e, as means over directions: Be +1.82, O −1.82. For a shift and a field along c they are +1.86 and −1.86.", "Static permittivity, with the ions free and the cell held: 7.04 in the plane of a and b and 7.92 along c, with a mean of 7.34. Of the 4.24 that the ions add to the mean, 2.64 comes from the vibration at 705 cm⁻¹ (kinetic energy 64% Be and 36% O) and 1.59 from that at 664 cm⁻¹ (64% Be and 36% O). The polar vibrations' mean frequency, weighted by what each adds and taken over inverse squares, is 689 cm⁻¹.", "Optical vibrations at Γ, without the longitudinal shift, in cm⁻¹: 327 (×2), 664*, 665 (×2), 695, 705* (×2), 860. Those marked * are infrared-active. The lowest one's kinetic energy is 68% O and 32% Be, and the highest one's 94% Be. With the field that a long polar wave brings, the highest frequency in any direction is 1066 cm⁻¹, and that vibration's kinetic energy is 64% Be and 36% O."]}, "run_times": {"this_calculation": ["Our DFT code, PBE DFPT Γ-point phonons, permittivity and Born charges with their ground state (4 atoms, 405 k-points, 600-point k-mesh for the field's response in a reduced basis): 27 s on 4 vCPUs (Intel Xeon)."]}}